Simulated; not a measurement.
{"formula": "EuRh2As2", "space_group": "I4/mmm", "property": "Bader charges", "method": {"name": "r²SCAN, with Bader's analysis of the density", "program": "our DFT code", "known_error": "In our tests on over 100 crystals, our DFT code's and VASP's mean charges of an element differed by 0.01 e in the median, and by about 0.3 e at most, in perchlorates, where our DFT code's match a calculation with all the electrons."}, "notes": ["A Bader charge is not an oxidation state: in a salt it's usually smaller, and in an alloy it also counts how the atoms share the space.", "Our own script averages the atoms' charges, and gives any maximum of the density on a bond between two like atoms of a non-metal or metalloid to those atoms.", "Electrons between the atoms, as in an electride, count as an atom's unless the density has a maximum there.", "The remaining notes are on the crystal's structure and ground state.", "r²SCAN puts Eu's filled 4f levels too high, which narrows the gap of a compound of divalent Eu or closes it, and its volume can be 5% too small.", "r²SCAN can choose the wrong magnetic order in a metal."], "values": {"mean_charges_e": {"Eu": 1.36, "Rh": -0.28, "As": -0.4}, "mean_basin_volumes_Å3": {"Eu": 20.1, "Rh": 17.6, "As": 20.2}}, "structure": {"cell": {"a": 4.006, "c": 11.918}, "sites": [["Eu", "2a", 0, 0, 0], ["Rh", "4d", 0, 0.5, 0.25], ["As", "4e", 0, 0, 0.3678]], "relaxed_in": "r²SCAN", "starting_structure": "a calculated one from the Materials Project"}, "ground_state": {"method": "r²SCAN", "program": "our DFT code", "energy_above_hull_meV_per_atom": 0, "magnetic_order": "antiferromagnetic"}, "run_times": {"this_property": ["Our DFT code, r²SCAN single point with Bader charges (10 atoms, 432 k-points, spin-polarised): 67 s on 4 vCPUs (AMD EPYC)."]}}